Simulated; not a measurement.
{"formula": "NiGaIO6", "space_group": "P-31c", "property": "relaxed structure and formation energy", "method": {"name": "r²SCAN", "program": "dft", "known_error": "On oxides and halides in our tests, it missed measured formation enthalpies by 0.07 eV per atom and volumes by 1% on average. Its competing phases and elements may have used any of our builds. Put on one zero, their energies agreed within 0.13 meV per atom in nine of ten, but about one magnetic run in fifty ended in another state."}, "notes": ["A learned potential took the relaxation's first steps, and DFT finished it. No distortion of lower symmetry was looked for, except any that an order of spins or orbitals brings, so the crystal may be unstable against one.", "The values with spin–orbit coupling rest on a further run, with no atom moved and the spins started along c. All the others leave it out.", "The hull is built from a list of measured and predicted phases of these elements, in the same method. Most of those were relaxed by a learned potential and then loosely by DFT, which in a few left the potential's cell as it was.", "In our tests the cohesive energies of 22 transition metals missed by 0.4 eV per atom on average, and a compound carries its elements' errors in proportion.", "Our list of phases has no other structure of this formula, so none was compared.", "r²SCAN can choose the wrong magnetic order, or give one to a crystal that really has none."], "caution": "Some of these results are doubtful; see the notes after them.", "structure": {"cell": {"a": 5.005, "c": 8.828}, "sites": [["Ni", "2b", 0, 0, 0], ["Ga", "2c", "1/3", "2/3", 0.25], ["I", "2d", "2/3", "1/3", 0.25], ["O", "12i", 0.0128, 0.3588, 0.6319]], "relaxed_in": "r²SCAN", "before_relaxation": {"source": "a calculated one from the Alexandria database", "space_group": "P-31c", "cell": {"a": 5.069, "c": 9.006}, "sites": [["Ni", "2b", 0, 0, 0], ["Ga", "2c", "1/3", "2/3", 0.25], ["I", "2d", "2/3", "1/3", 0.25], ["O", "12i", 0.0133, 0.3605, 0.6324]]}}, "values": {"formation_energy_eV_per_atom": -0.964, "energy_above_hull_meV_per_atom": 30, "cohesive_energy_eV_per_atom": 3.83, "band_gap_eV": 2.07, "gap_is_direct": false, "least_direct_gap_eV": 2.42, "density_g_per_cm3": 6.09, "volume_Å3_per_atom": 10.64, "magnetic_order": "antiferromagnetic", "kind_of_order_is_decided_in_this_method": true, "net_moment_μB_per_formula_unit": 0.0, "formation_energy_with_spin_orbit_eV_per_atom": -0.954, "band_gap_with_spin_orbit_eV": 2.07, "dimensions_of_bonding": 3, "is_polar": false, "nearest_neighbours_Å": {"I–O": 1.89, "Ga–O": 1.97, "Ni–O": 2.11}, "neighbours": {"Ni": "6 O at 2.11 Å [NiO₆ octahedron]", "Ga": "6 O at 1.97 Å [GaO₆ octahedron, angles 81 to 95°]", "I": "6 O at 1.89 Å [IO₆ octahedron, angles 85 to 92°]", "O": "1 I at 1.89 Å, 1 Ga at 1.97 Å and 1 Ni at 2.11 Å"}, "shortest_distances_of_other_pairs_Å": {"Ni–Ga": 3.64}, "lowest_mixture_of_other_formulas": [{"formula": "Ni(IO3)2", "space_group": "P2_1", "share_of_atoms": 0.5, "formation_energy_eV_per_atom": -0.526, "structure_is_from": "the Materials Project"}, {"formula": "Ga2O3", "space_group": "C2/m", "share_of_atoms": 0.278, "formation_energy_eV_per_atom": -2.087, "structure_is_from": "the Materials Project"}, {"formula": "Ni2O3", "space_group": "R-3c", "share_of_atoms": 0.139, "formation_energy_eV_per_atom": -1.069, "structure_is_by_analogy": true}, {"formula": "O2", "space_group": "C2/m", "share_of_atoms": 0.083, "formation_energy_eV_per_atom": -0.028, "structure_is_from": "the Materials Project"}], "energy_above_that_mixture_meV_per_atom": 30}, "notes_on_the_results": {"notes": ["Through its 6 O, Ni shares corners with 6 Ga and 6 I. Through its 6 O, Ga shares edges with 3 I, and corners with 6 Ni. Through its 6 O, I shares edges with 3 Ga, and corners with 6 Ni.", "The formation energy is relative to ferromagnetic fcc Ni, α-Ga, solid I₂ and O₂ molecules.", "The relaxed crystal is itself among the listed phases, one from Alexandria.", "The band gap is indirect, from a point near k = (0.62, −0.29, 0.2) to Γ. The least direct gap lies at Γ. Here k is in the reciprocal axes of the conventional cell.", "Without a U, the gap in r²SCAN of a compound with moments on an open d shell can be several times too narrow."]}, "run_times": {"relaxation_and_ground_state": ["The learned potential PET-OMat, first guess at the structure, which DFT may not use (18 atoms): 13 s on 4 vCPUs (AMD EPYC).", "r²SCAN single point, 7 runs (18 atoms): from 10 s (75 k-points, light settings) to 22 s (100 k-points, spin-polarised, light settings) on 4 vCPUs (Intel Xeon), summing to 2.0 min.", "r²SCAN single point, 7 runs (spin-polarised): from 14 s (36 atoms, 50 k-points, light settings) to 37 s (72 atoms, 24 k-points, light settings) on 16 vCPUs (Intel Xeon), summing to 2.6 min.", "r²SCAN relaxation (18 atoms, 75 k-points, spin-polarised, 6 steps): 14 s on 16 vCPUs (Intel Xeon).", "r²SCAN single point with band energies, 2 runs (18 atoms, 320 k-points, spin-polarised): 29 s (bands at 36 k-points) and 41 s (bands at 72 k-points) on 16 vCPUs (Intel Xeon).", "r²SCAN single point with band energies (18 atoms, 48 k-points, bands at 12 k-points, spin-polarised): 25 s on 4 vCPUs (Intel Xeon).", "r²SCAN+SOC single point with band energies (18 atoms, 48 k-points, bands at 12 k-points): 22 s on 16 vCPUs (Intel Xeon).", "Together these used 80 vCPU-minutes."]}}